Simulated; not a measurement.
{"material": "amorphous Si₆₈N₂₅H₇ at 2.479 g/cm³", "family": "covalent amorphous films", "design": {"base": "Si", "second": "N", "second_percent": 25, "third": "H", "third_percent": 7, "fourth": null, "fourth_percent": 0, "packing": 98}, "nominal_atomic_percent": {"H": 7.0, "N": 25.0, "Si": 68.0}, "method": "Learned potentials (NEPs) cooled 6 melts of about 106 atoms (starting temperature 3000 to 3600 K) at 6.5 to 130 K/ps, at the design's density. Of several coolings of each, the amorphous one of lowest energy was annealed by the learned potential PET-MAD. The amorphous ones were 6 from NEP89. r²SCAN+rVV10 then relaxed each glass's atoms at 0 K. Springs hindered gas molecules from forming while it was hot, and where there is Si they also hinder any O from bonding to C or H. The density is an input. So fast a quench leaves far more dangling bonds than a real film has, and the composition may really crystallise or unmix. VASP then calculated the cells in r²SCAN+rVV10 at one k-point, without spin. A cell counts as relaxed if no force is over 0.15 eV/Å. A learned potential proposes how the ions follow a strain or a field, and directions in which it slides are pinned. That can leave one cell's modulus a fifth too high. The moduli are Voigt's averages, an upper bound. Neighbours are counted within 0.4 Å of the sum of their covalent radii but not across four-membered rings, and their means are over the atoms other than hydrogen. The mean bond length averages each kind of bond's median, and leaves out bonds to hydrogen. The formation energy is from the elements' crystals and molecules, whose runs had their own cutoff and k-meshes, with no correction. The electrons' responses are plain r²SCAN's. The spectrum is of independent electrons on a finer mesh, with the empty bands raised by HSE06's shift. The index is at 633 nm, from ε∞ in a finite field, with that spectrum's dispersion. A defect's absorption can pull a cell's index below √ε∞.", "check_against_measurements": {"summary": "Against measurements on deposited films, at their measured densities, this method's mean error, and its root-mean-square error in a change, were: Young's modulus 15% high and 31% (9 cases, and 4 with no value); index 31% high and 76% (10 cases, and 7 with no value); dielectric constant κ 4% low and 23% (13 cases, and 1 with no value). Over amorphous materials of all sorts, they were 1% high and 2% for 50 bond lengths, and 1% high and 13% for 53 coordination numbers. The index did no better than predicting no change. No formation energy or thermal conductivity was compared.", "properties": {"Young's modulus": {"bar": "missed, with an error in a change of 31%, against a bar of 22% and 143% for predicting no change", "least_change_taken_as_resolved": "37%"}, "dielectric constant κ": {"bar": "missed, with an error in a change of 23%, against a bar of 15% and 40% for predicting no change", "least_change_taken_as_resolved": "27%"}, "mean bond length": {"bar": "missed, with an error in a change of 2.7% among films, against a bar of 2% and 22% for predicting no change", "least_change_taken_as_resolved": "4%"}, "mean coordination number": {"bar": "missed, with an error in a change of 13% (15% among films), against a bar of 10% and 69% for predicting no change", "least_change_taken_as_resolved": "17%"}}, "failed": {"refractive index": "an error in a change of 76%, against a bar of 3.5% and 18% for predicting no change"}}, "density_g_per_cm3": {"mean": 2.479, "standard_error": 0.0, "cells": 6}, "youngs_modulus_gpa": {"mean": 136.067, "standard_error": 3.069, "cells": 6}, "mean_coordination": {"mean": 3.716, "standard_error": 0.012, "cells": 6}, "mean_bond_length_angstrom": {"mean": 2.095, "standard_error": 0.003, "cells": 6}, "formation_energy_ev_per_atom": {"mean": -0.272, "standard_error": 0.008, "cells": 6}, "pressure_gpa": {"mean": -0.293, "standard_error": 0.361, "cells": 6}, "reuss_lower_bound_on_youngs_modulus_gpa": 132.044, "neighbours": {"H": {"N": {"number": 0.022, "median_distance_angstrom": 1.019}, "Si": {"number": 1.0, "median_distance_angstrom": 1.486}}, "N": {"Si": {"number": 2.994, "median_distance_angstrom": 1.75}}, "Si": {"H": {"number": 0.104, "median_distance_angstrom": 1.486}, "N": {"number": 1.099, "median_distance_angstrom": 1.75}, "Si": {"number": 2.776, "median_distance_angstrom": 2.369}}}, "notes_on_the_results": {"remarks": ["Cell 1 gave no response to a field. Its ε∞ was very uneven or far too large, as a level in the gap can make it, and is left out.", "Cell 2 gave no response to a field. Its ε∞ was very uneven or far too large, as a level in the gap can make it, and is left out.", "Cell 4 gave no response to a field. Its ε∞ was very uneven or far too large, as a level in the gap can make it, and is left out.", "HSE06's highest filled and lowest empty levels at Γ, which may be a defect's, lie 0.93, 0.72, 0.74, 1.00 eV apart in the cells. It puts the six levels on each side of the gap 0.40 eV further apart, on average, than r²SCAN does."]}, "run_times": ["melt and quenches on learned NEPs in LAMMPS, and an anneal on PET-MAD-S 1.6, 6 runs (106 to 107 atoms): 5,293 to 6,937 s each on 4 vCPUs (AMD EPYC).", "r²SCAN+rVV10 relaxation in VASP, 6 runs (106 to 107 atoms): 429 to 1,728 s each on 16 vCPUs (AMD EPYC, Intel Xeon).", "r²SCAN response to a field in VASP, 4 runs (106 to 107 atoms): 1,266 to 2,495 s each on 16 vCPUs (AMD EPYC, Intel Xeon).", "r²SCAN+rVV10 force constants in VASP, 4 runs (106 to 107 atoms): 519 to 726 s each on 16 vCPUs (AMD EPYC, Intel Xeon).", "r²SCAN+rVV10 elastic constants in VASP, 6 runs (106 to 107 atoms): 1,102 to 1,652 s each on 16 vCPUs (AMD EPYC, Intel Xeon).", "HSE06 levels in VASP, 4 runs (106 to 107 atoms): 129 to 145 s each on 16 vCPUs (AMD EPYC).", "r²SCAN optical spectrum in VASP, 4 runs (106 to 107 atoms): 327 to 872 s each on 16 vCPUs (AMD EPYC, Intel Xeon)."]}